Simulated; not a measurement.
{"formula": "CoAs2Te2O10", "space_group": "P-1", "property": "orbital make-up of the electronic states", "method": {"name": "r²SCAN+U (U = 2.3 eV on Co), with Löwdin's projections of the states", "program": "our DFT code", "known_error": "In our tests on eleven compounds of Cr to Ni, VASP's U, which acts on other orbitals than our DFT code's, gave the d states 1 to 9 points more of the valence edge, in one made the lowest empty state another band's, and moved the d states' centre up by up to 0.4 eV and the anion's p down by up to 0.6 in the five where those were compared, while another choice of orbitals often changes a share by 10 to 60% of itself."}, "notes": ["Our DFT code projects the states on free atoms' orbitals, made orthogonal by Löwdin's method, and our own script averages over energy, so counts and shares are approximate.", "A shell's centre is the mean energy of the middle 80% of its filled states, over all its element's atoms, and its marks are the means around their 10% and 90% points. Its count includes its share of the bonds, so a formally empty shell has one too.", "What a shell has below the lowest energy that is counted, as in the 2s bands of N, O and F, is left out, so its count can be short.", "Energies are from the valence-band top, and states are counted down to −12 eV, or −17 for As 4s and Te 5s. A shell may have gaps between its marks, so its centre is a mean and needn't be a level. Weight in a distant band can pull a mark far out, and the centre too.", "The U lowers the filled states of the shell that it acts on and raises the empty ones, so these figures depend on its size.", "The shares of the highest filled and the lowest empty state are means over any states that are degenerate with them. Those within 0.3 eV can differ, since a flatter band nearby can outweigh that state.", "The rest of the states lies in shells that aren't named, such as most elements' outer s, or in no orbital, as between the atoms. Most metals' empty p shells aren't projected on, so their neighbours' counts and shares take in part of that weight.", "These states are calculated without spin–orbit coupling, which would split Te 5p.", "The remaining notes are on the crystal's structure and ground state.", "In our tests on oxides, the gap in r²SCAN with a U missed measured ones by 0.5 eV on average, and was about as often too wide as too narrow.", "r²SCAN+U can choose the wrong magnetic order, or give one to a crystal that really has none."], "caution": "The crystal's structure or ground state is in some doubt; see the notes after the results.", "values": {"filled_shells": {"Co 3d": {"electrons_per_atom": 7.2, "centre_eV": -2.21, "lower_mark_eV": -4.9, "upper_mark_eV": -0.2}, "As 4s": {"electrons_per_atom": 0.7, "centre_eV": -10.21, "lower_mark_eV": -11.9, "upper_mark_eV": -6.6}, "As 4p": {"electrons_per_atom": 1.2, "centre_eV": -6.13, "lower_mark_eV": -8.1, "upper_mark_eV": -3.4}, "Te 5s": {"electrons_per_atom": 1.5, "centre_eV": -8.75, "lower_mark_eV": -11.9, "upper_mark_eV": -1.1}, "Te 5p": {"electrons_per_atom": 1.8, "centre_eV": -5.07, "lower_mark_eV": -7.7, "upper_mark_eV": -1.4}, "O 2p": {"electrons_per_atom": 5.0, "centre_eV": -3.38, "lower_mark_eV": -7.4, "upper_mark_eV": -1.0}}, "shares_within_0.3_eV_of_the_valence_band_top_percent": {"Co 3d": 56, "O 2p": 39, "Te 5p": 1, "Te 5s": 1, "As 4p": 1, "the rest": 2}, "shares_within_0.3_eV_of_the_conduction_band_bottom_percent": {"Te 5p": 46, "O 2p": 21, "As 4s": 11, "Co 3d": 3, "As 4p": 2, "the rest": 16}, "shares_of_the_highest_filled_state_percent": {"Co 3d": 61, "O 2p": 36, "Te 5s": 1, "Te 5p": 1, "the rest": 1}, "shares_of_the_lowest_empty_state_percent": {"Te 5p": 44, "O 2p": 20, "As 4s": 12, "As 4p": 2, "Co 3d": 1, "the rest": 20}}, "structure": {"cell": {"a": 4.759, "b": 6.27, "c": 6.301, "alpha": 88.6, "beta": 68.58, "gamma": 74.76}, "sites": [["Co", "1a", 0, 0, 0], ["As", "2i", 0.3369, 0.8881, 0.3994], ["Te", "2i", 0.262, 0.4106, 0.1947], ["O", "2i", 0.0144, 0.0299, 0.3116], ["O", "2i", 0.2645, 0.62, 0.4171], ["O", "2i", 0.2899, 0.6508, 0.9597], ["O", "2i", 0.358, 0.1673, 0.8693], ["O", "2i", 0.4067, 0.1727, 0.4303]], "relaxed_in": "r²SCAN+U (U = 2.3 eV on Co)", "starting_structure": "a calculated one from the Open Quantum Materials Database"}, "ground_state": {"method": "r²SCAN+U", "program": "our DFT code", "energy_above_hull_meV_per_atom": 62, "magnetic_order": "antiferromagnetic"}, "notes_on_the_results": {"notes": ["The remaining notes are on the crystal's structure and ground state.", "The electrons with a U may settle in several states, and this is the lowest that a search found in this cell."]}, "run_times": {"this_property": ["Our DFT code, r²SCAN+U single point with density of states (30 atoms, 54 k-points, 588-point k-mesh for the density of states, spin-polarised): 5.0 min on 16 vCPUs (AMD EPYC)."]}}